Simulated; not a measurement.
{"formula": "Sc5MgAg4", "space_group": "P4/mmm", "property": "relaxed structure and formation energy", "method": {"name": "r²SCAN", "program": "dft", "known_error": "On alloys and other crystals with few anions or none in our tests, it missed measured formation enthalpies by 0.05 eV per atom and volumes by 1.5% on average. Its competing phases and elements may have used any of our builds. Put on one zero, their energies agreed within 0.13 meV per atom in nine of ten, but about one magnetic run in fifty ended in another state."}, "notes": ["A learned potential took the relaxation's first steps, and DFT finished it. No distortion of lower symmetry was looked for, except any that an order of spins or orbitals brings, so the crystal may be unstable against one.", "The hull is built from a list of measured and predicted phases of these elements, in the same method. Most of those were relaxed by a learned potential and then loosely by DFT, which in a few left the potential's cell as it was.", "In our tests the cohesive energies of 22 transition metals missed by 0.4 eV per atom on average, and a compound carries its elements' errors in proportion.", "The states at the Fermi level are averaged over about 0.1 eV.", "A label such as Sc1 counts that element's sites, in the structure's order.", "The formation energy is relative to hcp Sc (ferromagnetic in r²SCAN, unlike the real metal; the moments lower that metal by about 40 meV per Sc atom), hcp Mg and fcc Ag.", "Our list of phases has no other structure of this formula, so none was compared."], "values": {"formation_energy_eV_per_atom": -0.216, "energy_above_hull_meV_per_atom": 6, "cohesive_energy_eV_per_atom": 3.55, "band_gap_eV": 0.0, "states_at_fermi_level_per_eV_per_atom": 0.8, "unenhanced_sommerfeld_coefficient_mJ_per_K2_per_mol_of_atoms": 1.89, "density_g_per_cm3": 5.49, "volume_Å3_per_atom": 20.58, "magnetic_order": "none", "dimensions_of_bonding": 3, "is_polar": false, "nearest_neighbours_Å": {"Sc–Ag": 2.93, "Sc–Mg": 3.12}, "neighbours": {"Sc1": "8 Ag at 2.96 Å and 6 Sc (2 at 3.38 and 4 at 3.44 Å)", "Sc2": "8 Ag (4 at 2.96 and 4 at 2.99 Å) and 6 Sc (1 at 3.37, 1 at 3.38 and 4 at 3.44 Å)", "Sc3": "4 Ag at 2.93 Å, 4 Mg at 3.12 Å and 5 Sc (1 at 3.37 and 4 at 3.44 Å)", "Mg": "8 Sc at 3.12 Å, 4 Mg at 3.44 Å and 2 Ag at 3.58 Å", "Ag1": "8 Sc at 2.96 Å and 6 Ag (1 at 3.38 and 5 at 3.44 Å)", "Ag2": "8 Sc (4 at 2.93 and 4 at 2.99 Å), 5 Ag at 3.44 Å and 1 Mg at 3.58 Å"}, "lowest_mixture_of_other_formulas": [{"formula": "Sc2Ag", "space_group": "Fd-3m", "share_of_atoms": 0.6, "formation_energy_eV_per_atom": -0.195, "structure_is_from": "Alexandria"}, {"formula": "ScMgAg2", "space_group": "Fm-3m", "share_of_atoms": 0.4, "formation_energy_eV_per_atom": -0.263, "structure_is_from": "the Materials Project"}], "energy_above_that_mixture_meV_per_atom": 6}, "structure": {"cell": {"a": 3.439, "c": 17.408}, "sites": [["Sc", "1a", 0, 0, 0], ["Sc", "2g", 0, 0, 0.1944], ["Sc", "2g", 0, 0, 0.3879], ["Mg", "1d", 0.5, 0.5, 0.5], ["Ag", "2h", 0.5, 0.5, 0.097], ["Ag", "2h", 0.5, 0.5, 0.2944]], "relaxed_in": "r²SCAN", "before_relaxation": {"source": "a calculated one from the Alexandria database", "space_group": "P4/mmm", "cell": {"a": 3.44, "c": 17.562}, "sites": [["Sc", "1a", 0, 0, 0], ["Sc", "2g", 0, 0, 0.1962], ["Sc", "2g", 0, 0, 0.3908], ["Mg", "1d", 0.5, 0.5, 0.5], ["Ag", "2h", 0.5, 0.5, 0.0979], ["Ag", "2h", 0.5, 0.5, 0.2959]]}}, "notes_on_the_results": {"notes": ["The relaxed crystal is itself among the listed phases, one from Alexandria.", "No lower state came from starting with parallel or opposed spins."]}, "run_times": {"relaxation_and_ground_state": ["The learned potential PET-MAD, first guess at the structure, which DFT may not use (10 atoms): 19 s on 4 vCPUs (Intel Xeon).", "r²SCAN single point, 11 runs: from 10 s (10 atoms, 162 k-points, light settings) to 27 s (20 atoms, 81 k-points, spin-polarised, light settings) on 4 vCPUs (AMD EPYC), summing to 3.1 min.", "r²SCAN single point, 3 runs (20 atoms, spin-polarised, light settings): from 14 s to 21 s (both of those: 100 k-points) on 16 vCPUs (AMD EPYC), summing to 53 s.", "r²SCAN relaxation (10 atoms, 256 k-points, 5 steps): 14 s on 16 vCPUs (AMD EPYC).", "r²SCAN single point with band energies (10 atoms, 256 k-points, bands at 126 k-points): 10 s on 16 vCPUs (AMD EPYC).", "Together these used 34 vCPU-minutes."]}}